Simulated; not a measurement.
{"formula": "Ca8Rh2Ge", "space_group": "Cm", "property": "plasma frequency and Fermi velocity", "method": {"name": "r²SCAN", "program": "The DFT code and BoltzTraP2 26.3.1", "known_error": "In our tests on 28 metals, its plasma frequencies missed the measured ones by 13% in the median and were mostly too high, most of all in the magnets Fe and FeSn, at 1.7 and 2.6 times the measured."}, "notes": ["BoltzTraP2 interpolated the bands from 1412 irreducible k-points. The sums over the Fermi surface are at 300 K, without spin–orbit coupling. The plasma frequency is Drude's, unscreened. All electrons are taken to have one mean free path λ, which isn't calculated. Correlations that make electrons heavier are left out."], "values": {"plasma_frequency_eV": 2.01, "rms_fermi_velocity_1e5_m_per_s": 2.62, "resistivity_times_mean_free_path_1e-16_ohm_m2": 34.9, "lowest_plasma_frequency_eV": 1.65, "highest_plasma_frequency_eV": 2.42, "resistivity_times_mean_free_path_along_best_axis_1e-16_ohm_m2": 25.6, "resistivity_times_mean_free_path_along_worst_axis_1e-16_ohm_m2": 47.8}, "structure": {"cell": {"a": 8.831, "b": 13.181, "c": 5.837, "beta": 106.17}, "sites": [["Ca", "2a", 0, 0, 0], ["Ca", "2a", 0.265, 0, 0.606], ["Ca", "4b", 0.127, 0.2716, 0.7981], ["Ca", "4b", 0.3329, 0.3647, 0.3728], ["Ca", "4b", 0.432, 0.1348, 0.198], ["Rh", "4b", 0.1371, 0.1855, 0.3049], ["Ge", "2a", 0.6282, 0, 0.9286]], "relaxed_in": "r²SCAN", "starting_structure": "a calculated one from the Alexandria database"}, "ground_state": {"method": "r²SCAN", "program": "dft", "energy_above_hull_meV_per_atom": 107, "magnetic_order": "none"}, "notes_on_the_results": {"notes": ["The plasma frequency is 2.42 eV at 7° from c, 1.89 at 7° from the normal to the bc plane and 1.65 along b, with a root mean square of 2.01. On their own k-mesh, these sums have 0.67 states per eV and atom at the Fermi level.", "The resistivity times λ is 25.6 × 10⁻¹⁶ Ω m² at 2° from c, 38.3 at 2° from the normal to the bc plane and 47.8 along b, with a harmonic mean of 34.9."]}, "run_times": {"this_property": ["r²SCAN single point with band energies, 7 runs (11 atoms, 150 k-points): from 25 s (bands at 75 k-points) to 1.9 min (bands at 1,412 k-points) on 16 vCPUs, summing to 5.8 min.", "BoltzTraP2, band interpolation and Boltzmann transport, 4 runs (11 atoms): from 3 s (5 bands, 75 irreducible k-points) to 7 s (6 bands, 1,412 irreducible k-points) on 4 vCPUs (AMD EPYC), summing to 17 s.", "Together these used 93 vCPU-minutes."]}}